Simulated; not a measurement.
{"series": "Loss of OH from Hf(OH)ₙCl₄₋ₙ as a radical, in the gas", "what_changes": "the number of OH ligands, n", "about": "These values are gathered from the members' own records, and the series may have further members that aren't given here. A pair of members is compared in the methods that have both. The methods disagree on it if two put it in opposite orders, each by more than any stated margin, and it's otherwise too close to tell if one is within that margin. Signs are counted likewise. A percentage is null where the mean size is within the margin. Agreement between methods doesn't show that they're right.", "quantities": [{"quantity": "the reaction's enthalpy at 298 K, in kJ/mol", "methods_and_checks": ["Single points, in Gaussian bases, on PBE0-D3(BJ) structures, with shared vibrational and spin–orbit terms. CCSD(T) is in a triple-zeta basis, with MP2's correction to quadruple zeta. A member may never have been made. The check that follows covers only the members that are marked as within it. On 30 measured transition metals' bond enthalpies (nearly all to F, Cl or methyl, and none of them to Zr or Hf), ωB97M-V is off by a mean of 18 kJ/mol (4.8%), and passes the marks that were set beforehand."], "members": [{"member": "HfCl3(OH)", "ωB97M-V": 554.0, "PBE0-D3(BJ)": 539.9, "r²SCAN-D4": 544.2, "ωB97M(2)": 555.9, "CCSD(T)": 561.6}, {"member": "HfCl2(OH)2", "ωB97M-V": 549.9, "PBE0-D3(BJ)": 534.5, "r²SCAN-D4": 538.3, "ωB97M(2)": 550.4, "CCSD(T)": 556.7}, {"member": "HfCl(OH)3", "ωB97M-V": 544.6, "PBE0-D3(BJ)": 528.5, "r²SCAN-D4": 532.2, "ωB97M(2)": 543.5, "CCSD(T)": 549.3}, {"member": "Hf(OH)4", "ωB97M-V": 539.6, "PBE0-D3(BJ)": 521.2, "r²SCAN-D4": 524.1, "ωB97M(2)": 537.1, "CCSD(T)": 543.1}], "agreement": {"margin": 4.0, "all methods": {"on_each_member's_sign": {"agree": 4, "disagree": 0}, "on_each_pair's_order": {"agree": 6, "disagree": 0}}, "PBE0-D3(BJ) against ωB97M-V": {"on_each_member's_sign": {"agree": 4, "disagree": 0}, "on_each_pair's_order": {"agree": 6, "disagree": 0}, "mean_difference": -16.0, "mean_absolute_difference_as_percent_of_the_mean_size": 2.9, "mean_absolute_difference_in_changes_between_members_as_percent_of_their_mean_size": 28.0}, "r²SCAN-D4 against ωB97M-V": {"on_each_member's_sign": {"agree": 4, "disagree": 0}, "on_each_pair's_order": {"agree": 6, "disagree": 0}, "mean_difference": -12.3, "mean_absolute_difference_as_percent_of_the_mean_size": 2.3, "mean_absolute_difference_in_changes_between_members_as_percent_of_their_mean_size": 36.9}, "ωB97M(2) against ωB97M-V": {"on_each_member's_sign": {"agree": 4, "disagree": 0}, "on_each_pair's_order": {"agree": 6, "disagree": 0}, "mean_difference": -0.3, "mean_absolute_difference_as_percent_of_the_mean_size": 0.3, "mean_absolute_difference_in_changes_between_members_as_percent_of_their_mean_size": 30.5}, "CCSD(T) against ωB97M-V": {"on_each_member's_sign": {"agree": 4, "disagree": 0}, "on_each_pair's_order": {"agree": 6, "disagree": 0}, "mean_difference": 5.65, "mean_absolute_difference_as_percent_of_the_mean_size": 1.0, "mean_absolute_difference_in_changes_between_members_as_percent_of_their_mean_size": 29.7}}}, {"quantity": "the length of the bond that breaks, in Å", "methods_and_checks": ["Relaxed in PBE0-D3(BJ), in the DFT code. On 33 measured gas-phase bond lengths, PBE0-D3(BJ) is off by a mean of 0.009 Å (0.5%), and passes the marks that were set beforehand."], "members": [{"member": "HfCl3(OH)", "PBE0-D3(BJ)": 1.87}, {"member": "HfCl2(OH)2", "PBE0-D3(BJ)": 1.886}, {"member": "HfCl(OH)3", "PBE0-D3(BJ)": 1.908}, {"member": "Hf(OH)4", "PBE0-D3(BJ)": 1.926}]}]}